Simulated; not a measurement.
{"formula": "Ba3Sr3As4P2", "space_group": "P-62m", "property": "phonon spectrum", "method": {"name": "harmonic phonons by finite displacements in r²SCAN+rVV10", "program": "The DFT code for the forces and phonopy 4.13 for the interpolation, with our own scripts for the force constants and sums", "known_error": "In our tests of r²SCAN on insulators without moments, the highest optical frequency at Γ, without any longitudinal shift, was typically 1.3% from the measured one (91 crystals) and the entropy at 298 K 1.2% (62), with nine in ten within about 6 and 4%, but one soft polar mode was 30% too low."}, "notes": ["The force constants are from frozen waves at 4 distinct wavevectors, on a superlattice that is at least 12 Å across.", "The LO–TO splitting is from Born charges and ε∞ found by perturbation theory with r²SCAN.", "The sums over the modes are given whether or not the crystal survives to each temperature, and leave out anharmonicity and thermal expansion.", "An instability between the calculated wavevectors could be missed, as could a weak one to a uniform strain.", "The Debye temperature is that of a Debye spectrum with the same mean frequency, and can lie far from the usual one, which rests on the sound waves.", "The dispersion's lines are in the reciprocal axes of the conventional cell, and run from Γ up to the wave that doubles the primitive cell. A point with * is interpolated, which is least sure for the lowest branches, and can make a real mode imaginary. At ζ = 0 the longitudinal modes have their shift for that direction."], "caution": "The crystal's structure or ground state is in some doubt; see the notes after the results.", "values": {"has_imaginary_modes": false, "highest_frequency_cm-1": 364, "optical_frequencies_at_gamma_cm-1": [77, 77, 88, 88, 88, 90, 90, 92, 94, 97, 97, 106, 107, 107, 107, 107, 120, 120, 128, 133, 136, 141, 141, 143, 151, 151, 186, 186, 199, 199, 239, 241, 363], "frequencies_at_zone_boundary_cm-1": {"M": [47, 50, 54, 57, 59, 74, 78, 79, 91, 94, 94, 97, 98, 100, 100, 101, 102, 103, 107, 108, 120, 122, 125, 141, 143, 144, 151, 156, 173, 185, 186, 200, 220, 240, 241, 363], "L": [53, 56, 63, 67, 68, 70, 71, 73, 74, 81, 83, 84, 103, 104, 107, 116, 117, 119, 122, 122, 127, 127, 129, 138, 143, 147, 149, 152, 168, 194, 197, 201, 201, 243, 244, 364], "A": [58, 58, 62, 66, 66, 78, 78, 82, 82, 87, 94, 94, 94, 94, 96, 102, 117, 119, 119, 122, 123, 131, 131, 140, 140, 145, 152, 152, 174, 194, 194, 201, 201, 242, 246, 364]}, "dispersion_cm-1": {"(ζ, 0, 0)": {"ζ = 0": [0, 0, 0, 77, 77, 88, 88, 88, 90, 90, 92, 94, 97, 97, 106, 107, 107, 107, 108, 120, 120, 128, 133, 136, 141, 143, 144, 151, 165, 186, 186, 199, 224, 239, 241, 363], "ζ = 1/4*": [24, 28, 44, 72, 74, 76, 78, 87, 90, 92, 92, 97, 98, 99, 102, 103, 104, 105, 108, 120, 121, 124, 126, 138, 143, 144, 150, 152, 168, 186, 186, 199, 222, 240, 241, 363], "ζ = 1/2": [47, 50, 54, 57, 59, 74, 78, 79, 91, 94, 94, 97, 98, 100, 100, 101, 102, 103, 107, 108, 120, 122, 125, 141, 143, 144, 151, 156, 173, 185, 186, 200, 220, 240, 241, 363]}, "(ζ, ζ, 0)": {"ζ = 0": [0, 0, 0, 77, 77, 88, 88, 88, 90, 90, 92, 94, 97, 97, 106, 107, 107, 107, 108, 120, 120, 128, 133, 136, 141, 143, 144, 151, 165, 186, 186, 199, 224, 239, 241, 363], "ζ = 1/3*": [46, 49, 49, 58, 58, 65, 88, 88, 94, 95, 96, 96, 98, 98, 100, 100, 104, 106, 106, 114, 114, 121, 121, 125, 143, 151, 157, 157, 168, 186, 186, 211, 211, 240, 240, 363], "ζ = 1/2": [47, 50, 54, 57, 59, 74, 78, 79, 91, 94, 94, 97, 98, 100, 100, 101, 102, 103, 107, 108, 120, 122, 125, 141, 143, 144, 151, 156, 173, 185, 186, 200, 220, 240, 241, 363]}, "(0, 0, ζ)": {"ζ = 0": [0, 0, 0, 77, 77, 88, 88, 88, 90, 90, 92, 94, 97, 97, 107, 107, 107, 107, 112, 120, 120, 131, 133, 136, 141, 141, 151, 151, 177, 186, 186, 199, 199, 239, 241, 363], "ζ = 1/4*": [34, 34, 51, 71, 77, 77, 81, 81, 86, 86, 93, 95, 95, 97, 97, 110, 115, 115, 119, 124, 126, 126, 130, 135, 141, 141, 151, 151, 176, 190, 190, 200, 200, 241, 244, 363], "ζ = 1/2": [58, 58, 62, 66, 66, 78, 78, 82, 82, 87, 94, 94, 94, 94, 96, 102, 117, 119, 119, 122, 123, 131, 131, 140, 140, 145, 152, 152, 174, 194, 194, 201, 201, 242, 246, 364]}}, "density_of_states": {"bin_width_cm-1": 20, "percent_of_modes": [0, 2, 6, 14, 16, 16, 13, 11, 3, 6, 5, 0, 5, 0, 0, 0, 0, 0, 3]}, "mean_frequency_cm-1": 129, "mean_frequency_by_element_cm-1": {"Ba": 92, "Sr": 111, "As": 130, "P": 209}, "debye_temperature_of_the_mean_frequency_K": 247, "widest_gap_cm-1": 117, "branch_groups": [{"branches": 28, "range_cm-1": [0, 157], "kinetic_energy_percent": {"As": 35, "Sr": 31, "Ba": 31}}, {"branches": 1, "range_cm-1": [165, 177], "kinetic_energy_percent": {"P": 47, "As": 27, "Sr": 19}}, {"branches": 4, "range_cm-1": [185, 224], "kinetic_energy_percent": {"P": 90}}, {"branches": 2, "range_cm-1": [239, 246], "kinetic_energy_percent": {"As": 98}}, {"branches": 1, "range_cm-1": [363, 364], "kinetic_energy_percent": {"P": 100}}], "zero_point_energy_meV_per_atom": 24.0, "vibrational_free_energy_meV_per_atom": {"50 K": 23, "100 K": 17, "200 K": -7, "298 K": -44, "600 K": -199, "1000 K": -464}, "vibrational_entropy_J_per_K_mol_atoms": {"50 K": 5.7, "100 K": 16.0, "200 K": 30.7, "298 K": 40.1, "600 K": 57.2, "1000 K": 69.8}, "isochoric_heat_capacity_J_per_K_mol_atoms": {"50 K": 10.7, "100 K": 18.7, "200 K": 22.9, "298 K": 24.0, "600 K": 24.7, "1000 K": 24.9}, "isochoric_specific_heat_at_298_K_J_per_g_K": 0.278, "mean_on_site_force_constant_N_per_m": {"Ba": 78, "Sr": 69, "As": 89, "P": 91}, "rms_displacement_along_one_axis_at_298_K_Å": {"Ba": 0.1, "Sr": 0.103, "As": 0.107, "P": 0.106}, "rms_displacement_along_one_axis_at_0_K_Å": {"Ba": 0.039, "Sr": 0.044, "As": 0.046, "P": 0.056}, "rms_displacement_by_axis_at_298_K_Å": {"Ba": {"c": 0.099, "perpendicular to c": 0.101}, "Sr": {"c": 0.105, "perpendicular to c": 0.101}, "As": {"c": 0.099, "perpendicular to c": 0.111}, "P": {"c": 0.097, "perpendicular to c": 0.109}}}, "structure": {"cell": {"a": 8.37, "c": 6.387}, "sites": [["Ba", "3f", 0.3568, 0, 0], ["Sr", "3g", 0.6979, 0, 0.5], ["As", "4h", "1/3", "2/3", 0.3048], ["P", "2e", 0, 0, 0.1809]], "relaxed_in": "r²SCAN+rVV10", "starting_structure": "a calculated one from the Open Quantum Materials Database"}, "ground_state": {"method": "r²SCAN+rVV10", "program": "dft", "energy_above_hull_meV_per_atom": 19, "magnetic_order": "none"}, "notes_on_the_results": {"notes": ["The optical frequencies at Γ are without the shift of the longitudinal modes, which takes none above the highest.", "The zone's boundary is listed only where a wave doubles the cell. The softest mode there has 42% of its kinetic energy on Ba, 36% on As and 20% on Sr, and moves the atoms mostly perpendicular to c.", "The remaining notes are on the crystal's structure and ground state.", "At its size, the gap in r²SCAN+rVV10 is typically 20 to 40% too narrow, by our tests, and can be under half the real one."]}, "run_times": {"this_property": ["r²SCAN+rVV10 single point (12 atoms, 288 k-points): 46 s on 4 vCPUs (AMD EPYC).", "r²SCAN+rVV10 single point, 33 runs: from 25 s (12 atoms, 288 k-points) to 98 s (24 atoms, 144 k-points) on 16 vCPUs, summing to 39 min.", "r²SCAN DFPT permittivity and Born charges with their ground state (12 atoms, 80 k-points, 252-point k-mesh for the density and further k-points of its own for the field's response): 62 s on 16 vCPUs (AMD EPYC).", "phonopy, phonon spectrum and thermal properties from given force constants (12 atoms): 3 s on 4 vCPUs (AMD EPYC).", "phonopy, phonon density of states from given force constants (12 atoms): 2 s on 4 vCPUs (AMD EPYC).", "phonopy, phonon dispersion from given force constants (12 atoms): 2 s on 4 vCPUs (AMD EPYC).", "Together these used 11 vCPU-hours."]}}